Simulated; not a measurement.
{"formula": "Zn2(O2)F4", "space_group": "C2/m", "property": "orbital make-up of the electronic states", "method": {"name": "r²SCAN+rVV10, with Löwdin's projections of the states", "program": "our DFT code", "known_error": "In our tests on 61 crystals, our DFT code and VASP agreed within 0.05 eV on a centre and 1 point on a share nine times in ten, but another choice of orbitals often changes a share by 10 to 60% of itself, and typically moves a centre by 0.1 eV, or by 0.3 for an early metal's d and 0.7 for a metal's p."}, "notes": ["Our DFT code projects the states on free atoms' orbitals, made orthogonal by Löwdin's method, and our own script averages over energy, so counts and shares are approximate.", "A shell's centre is the mean energy of the middle 80% of its filled states, over all its element's atoms, and its marks are the means around their 10% and 90% points. Its count includes its share of the bonds, so a formally empty shell has one too.", "What a shell has below the lowest energy that is counted, as in the 2s bands of N, O and F, is left out, so its count can be short.", "In our tests against measurement (in arXiv:1505.05245 and arXiv:2007.11150), r²SCAN put the d states of Zn and Cd 1.6 to 3.2 eV too high.", "Energies are from the valence-band top, and states are counted down to −12 eV, or −17 for Zn 3d. A shell may have gaps between its marks, so its centre is a mean and needn't be a level. Weight in a distant band can pull a mark far out, and the centre too.", "The shares of the highest filled and the lowest empty state are means over any states that are degenerate with them. Those within 0.3 eV can differ, since a flatter band nearby can outweigh that state.", "The rest of the states lies in shells that aren't named, such as most elements' outer s, or in no orbital, as between the atoms. Most metals' empty p shells aren't projected on, so their neighbours' counts and shares take in part of that weight.", "The remaining notes are on the crystal's structure and ground state.", "Where the moments lie on non-metals, the gap in r²SCAN+rVV10 can be far narrower than a hybrid functional's.", "r²SCAN+rVV10 can choose the wrong magnetic order, or give one to a crystal that really has none."], "caution": "The crystal's structure or ground state is in some doubt; see the notes after the results.", "structure": {"cell": {"a": 5.416, "b": 3.12, "c": 12.095, "beta": 99.32}, "sites": [["Zn", "4i", 0.1059, 0, 0.3313], ["O", "4i", 0.0048, 0, 0.9509], ["F", "4i", 0.1986, 0, 0.5891], ["F", "4i", 0.41, 0, 0.2509]], "relaxed_in": "r²SCAN+rVV10", "starting_structure": "a calculated one from the Alexandria database"}, "values": {"filled_shells": {"Zn 3d": {"electrons_per_atom": 10.0, "centre_eV": -4.54, "lower_mark_eV": -6.2, "upper_mark_eV": -2.4}, "O 2p": {"electrons_per_atom": 3.7, "centre_eV": -4.65, "lower_mark_eV": -7.3, "upper_mark_eV": -0.2}, "F 2p": {"electrons_per_atom": 5.8, "centre_eV": -4.27, "lower_mark_eV": -6.3, "upper_mark_eV": -2.1}}, "shares_within_0.3_eV_of_the_valence_band_top_percent": {"O 2p": 99, "F 2p": 1}, "shares_within_0.3_eV_of_the_conduction_band_bottom_percent": {"O 2p": 98, "the rest": 2}, "shares_of_the_highest_filled_state_percent": {"O 2p": 100}, "shares_of_the_lowest_empty_state_percent": {"O 2p": 98, "the rest": 2}}, "ground_state": {"method": "r²SCAN+rVV10", "program": "our DFT code", "energy_above_hull_meV_per_atom": 71, "magnetic_order": "antiferromagnetic"}, "notes_on_the_results": {"notes": ["The remaining notes are on the crystal's structure and ground state.", "In its magnetic order, a distortion strains the crystal by up to 0.2% and shifts atoms by up to 0.08 Å, which is averaged out in the structure that is given."]}, "run_times": {"this_property": ["Our DFT code, r²SCAN+rVV10 single point with density of states (16 atoms, 120 k-points, 990-point k-mesh for the density of states, spin-polarised): 2.3 min on 16 vCPUs (Intel Xeon)."]}}